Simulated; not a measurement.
{"formula": "Ba4Te3S", "space_group": "Pmmm", "property": "band gap", "method": {"name": "HSE06, without phonons or spin–orbit coupling, but for the values that name the coupling", "program": "dft", "known_error": "In our tests on 150 semiconductors to which it gave 1 to 4 eV, HSE06 missed the measured gap by 0.3 eV on average, and was up to about 1 eV too narrow in ionic ones."}, "notes": ["The change that spin–orbit coupling makes to the gap is from HSE06 made self-consistent with it.", "In our tests on 16 gaps under 4 eV, HSE06 with the coupling was 0.2 eV narrower than measured on average, and it can be 1 eV narrower in an ionic crystal.", "Coordinates of k are in the reciprocal axes of the conventional cell."], "structure": {"cell": {"a": 4.831, "b": 6.895, "c": 9.742}, "sites": [["Ba", "1a", 0, 0, 0], ["Ba", "1c", 0, 0, 0.5], ["Ba", "2t", 0.5, 0.5, 0.2701], ["Te", "1e", 0, 0.5, 0], ["Te", "2s", 0.5, 0, 0.2527], ["S", "1g", 0, 0.5, 0.5]], "relaxed_in": "r²SCAN+rVV10", "starting_structure": "a calculated one from the Open Quantum Materials Database"}, "values": {"band_gap_eV": 2.27, "gap_type": "direct", "valence_top_at": "Γ", "conduction_bottom_at": "Γ", "least_direct_gap_eV": 2.27, "band_gap_with_spin_orbit_eV": 2.04, "least_direct_gap_with_spin_orbit_eV": 2.04}, "ground_state": {"method": "r²SCAN+rVV10", "program": "dft", "energy_above_hull_meV_per_atom": 41, "band_gap_eV": 1.85, "band_gap_with_spin_orbit_eV": 1.64, "magnetic_order": "none"}, "notes_on_the_results": {"notes": ["The conduction bands are as low at the zone-boundary point k = (0.5, 0, 0), to within 0.01 eV.", "The remaining notes are on the crystal's structure and ground state.", "The crystal's relaxation began in space group Pmm2 with 8 atoms in the primitive cell, and ended within 0.03 Å of the higher symmetry of space group Pmmm.", "Another structure of this formula, one from Alexandria in space group P2/c, lies 9 meV per atom below the crystal."]}, "run_times": {"this_property": ["HSE06 single point with band energies, 2 runs (8 atoms, bands at 1 k-point): 10 s (18 k-points) and 18 s (32 k-points) on 16 vCPUs (AMD EPYC).", "HSE06+SOC single point with band energies (8 atoms, 18 k-points, bands at 1 k-point): 61 s on 16 vCPUs (AMD EPYC).", "Together these used 24 vCPU-minutes."]}}